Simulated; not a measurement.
{"formula": "NbB2", "space_group": "P6/mmm", "property": "relaxed structure and ground state", "method": {"name": "vdW-DF3-opt2", "program": "VASP 6.6.1", "in_general": "The crystal is relaxed with density functional theory in VASP, a plane-wave PAW code, using vdW-DF3-opt2, a nonlocal van der Waals functional, with spin. DFT starts from a learned potential's guess (PET-MAD or PET-OMat) where that lies near the starting structure, and from the starting structure too where the guess goes far. A few collinear magnetic orders are tried wherever a moment survives, and the relaxation keeps the starting symmetry unless such an order lowers it. All this is at 0 K, for perfectly ordered crystals, without zero-point energy, spin–orbit coupling or a Hubbard U. VASP gives the energies, forces and stresses, and our own optimiser moves the atoms and the cell, with the stress corrected for the finite cutoff."}, "structure": {"cell": {"a": 3.1, "c": 3.32}, "sites": [["Nb", "1a", 0, 0, 0], ["B", "2d", "1/3", "2/3", 0.5]], "relaxed_in": "vdW-DF3-opt2", "starting_structure": "a calculated one from the Materials Project", "before_relaxation": {"space_group": "P6/mmm", "cell": {"a": 3.111, "c": 3.345}, "sites": [["Nb", "1a", 0, 0, 0], ["B", "2d", "1/3", "2/3", 0.5]]}}, "values": {"volume_Å3_per_atom": 9.21, "density_g_per_cm3": 6.88, "formation_energy_eV_per_atom": -0.743, "band_gap_eV": 0.0, "magnetic_order": "none"}, "notes_on_the_results": {"notes": ["Relaxed NbB₂: space group P6/mmm, 3 atoms in the primitive cell, 9.21 Å³ per atom, 6.88 g/cm³", "Neighbours: Nb has 12 B at 2.44 Å and 8 Nb (6 at 3.10 and 2 at 3.32 Å). B has 3 B at 1.79 Å and 6 Nb at 2.44 Å.", "Formation energy: −0.743 eV per atom, from bcc Nb (space group Im-3m) and α-rhombohedral B (space group R-3m).", "Magnetism: no moments. No lower state came from starting with parallel spins.", "Band gap (vdW-DF3-opt2): none, so it is a metal. The density of states at the Fermi level, averaged over about 0.1 eV, is 0.35 per eV per atom."]}, "run_times": {"this_calculation": ["VASP, vdW-DF3-opt2 single point, 3 runs (3 atoms, light settings): from 20 s (10×10×10 k-mesh, spin-polarised) to 41 s (6×6×6 k-mesh, spin-polarised) on 16 vCPUs (AMD EPYC), summing to 90 s.", "The learned potential PET-OMat, finite-difference Hessian to precondition DFT's relaxation, 2 runs (3 atoms): 8 to 9 s each on 4 vCPUs (Intel Xeon).", "VASP, vdW-DF3-opt2 relaxation, 2 runs (3 atoms): 49 s (900 k-points, 4 steps) and 51 s (4,624 k-points, 3 steps) on 16 vCPUs (AMD EPYC).", "VASP, vdW-DF3-opt2 single point with band energies (3 atoms, 2,028 k-points, bands at 317 k-points): 31 s on 16 vCPUs (AMD EPYC).", "Together these used 60 vCPU-minutes."]}}